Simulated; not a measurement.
{"formula": "LaPdBi", "space_group": "F-43m", "property": "relaxed structure and ground state", "method": {"name": "PBEsol", "program": "dft", "in_general": "The crystal is relaxed with density functional theory in a plane-wave PAW code, using PBEsol, a GGA functional, with spin. DFT starts from a learned potential's guess (PET-MAD or PET-OMat) where that lies near the starting structure, and from the starting structure too where the guess goes far. A few collinear magnetic orders are tried wherever a moment survives, and the relaxation keeps the starting symmetry unless such an order lowers it. All this is at 0 K, for perfectly ordered crystals, without zero-point energy, spin–orbit coupling, a Hubbard U or long-range dispersion forces.", "caveats": ["Spin–orbit coupling, which is left out, may narrow or close this gap. In our tests on 266 insulators with bismuth, pooled over methods from PBE and r²SCAN to hybrids and G₀W₀, it took 0.45 eV off the gap in the median, and up to 1.7."]}, "values": {"volume_Å3_per_atom": 26.71, "density_g_per_cm3": 9.42, "formation_energy_eV_per_atom": -0.992, "band_gap_eV": 0.3, "least_direct_gap_eV": 0.48, "magnetic_order": "none"}, "structure": {"cell": {"a": 6.843}, "sites": [["La", "4a", 0, 0, 0], ["Pd", "4c", 0.25, 0.25, 0.25], ["Bi", "4b", 0.5, 0.5, 0.5]], "relaxed_in": "PBEsol", "starting_structure": "a calculated one from the Materials Project", "before_relaxation": {"space_group": "F-43m", "cell": {"a": 6.925}, "sites": [["La", "4a", 0, 0, 0], ["Pd", "4c", 0.25, 0.25, 0.25], ["Bi", "4b", 0.5, 0.5, 0.5]]}}, "notes_on_the_results": {"notes": ["Relaxed LaPdBi: space group F-43m, 3 atoms in the primitive cell, 26.71 Å³ per atom, 9.42 g/cm³", "Neighbours: La has 4 Pd at 2.96 Å and 6 Bi at 3.42 Å. Pd has 4 La at 2.96 Å and 4 Bi at 2.96 Å. Bi has 4 Pd at 2.96 Å and 6 La at 3.42 Å.", "Formation energy: −0.992 eV per atom, from double hcp La (space group P6_3/mmc), fcc Pd (space group Fm-3m) and rhombohedral Bi (space group R-3m).", "Magnetism: no moments survive from a start with parallel spins.", "Band gap (PBEsol): 0.30 eV, indirect, from Γ to a point near k = (0.73, 0, 0). The least direct gap is 0.48 eV, at Γ. Spin–orbit coupling, which is left out, may narrow or close this gap. In our tests on 266 insulators with bismuth, pooled over methods from PBE and r²SCAN to hybrids and G₀W₀, it took 0.45 eV off the gap in the median, and up to 1.7. Here k is in the reciprocal axes of the conventional cell."]}, "run_times": {"this_calculation": ["PBEsol single point, 4 runs (3 atoms): from 3 s (8×8×8 k-mesh) to 15 s (5×5×5 k-mesh, spin-polarised, light settings) on 4 vCPUs, summing to 37 s.", "PBEsol relaxation (3 atoms, 6×6×6 k-mesh, 4 steps): 4 s on 4 vCPUs (AMD EPYC).", "PBEsol single point with band energies, 2 runs (3 atoms, 7×7×7 k-mesh): 3 s (bands at 8 k-points) and 18 s (bands at 69 k-points) on 4 vCPUs (AMD EPYC).", "Together these used 4.1 vCPU-minutes."]}}